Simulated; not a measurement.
{"formula": "BiB3S6", "space_group": "P1", "property": "band gap under pressure", "method": {"name": "r²SCAN, from cells of slightly less and more volume with the shape and atoms relaxed, at 0 K", "program": "dft", "known_error": "In our tests of r²SCAN on nine mostly stiff crystals without moments, the gap's dE/d ln V was on average 1.0 eV from the measured one and its dE/dP 7 meV per GPa, though a soft crystal's error per GPa can be many times that."}, "notes": ["The slopes leave out spin–orbit coupling, which can change them.", "The remaining notes are on the crystal's structure and ground state.", "Without spin–orbit coupling, the gap in r²SCAN of a compound of Pb, Bi or Po can be far wider than the real one, as it is in PbTe and Bi₂Te₃.", "With spin–orbit coupling a gap in r²SCAN is usually too narrow, so it needn't be nearer the real one than the gap without."], "caution": "Some of these results are doubtful; see the notes after them.", "values": {"gap_slope_with_pressure_meV_per_GPa": null, "gap_slope_with_log_volume_eV": null, "least_direct_gap_slope_with_log_volume_eV": null, "hydrostatic_bulk_modulus_GPa": 45.3}, "structure": {"cell": {"a": 4.592, "b": 5.481, "c": 7.775, "alpha": 98.65, "beta": 92.38, "gamma": 114.33}, "sites": [["Bi", "1a", 0, 0, 0], ["B", "1a", 0.4475, 0.2428, 0.6632], ["B", "1a", 0.6951, 0.799, 0.5255], ["B", "1a", 1.0014, 0.3789, 0.3986], ["S", "1a", 0.0898, 0.0817, 0.461], ["S", "1a", 0.3509, 0.4125, 0.8664], ["S", "1a", 0.3748, 0.6493, 0.3341], ["S", "1a", 0.5479, 0.9527, 0.723], ["S", "1a", 0.7292, 0.2589, 0.1815], ["S", "1a", 0.8214, 0.5234, 0.5949]], "relaxed_in": "r²SCAN", "starting_structure": "a calculated one from the Open Quantum Materials Database"}, "ground_state": {"method": "r²SCAN", "program": "dft", "energy_above_hull_meV_per_atom": 92, "band_gap_eV": 1.25, "band_gap_with_spin_orbit_eV": 0.89, "magnetic_order": "none"}, "notes_on_the_results": {"notes": ["With 2% less and more volume (steps of 0.02 in ln V), and the shape and atoms relaxed, the pressure changes by +0.94 and −0.87 GPa, which is a bulk modulus of 45.3 GPa. Each 1% of volume changes a by 0.31%, b by 0.30% and c by 0.40%, and the angles too.", "The r²SCAN gap changes by −46 meV when squeezed and by +56 meV when stretched. Those make no single slope. The squeezed side alone gives a dE/d ln V of 2.29 eV and the stretched side 2.78, and neither counts as a result.", "The least direct gap changes by −13 meV when squeezed and by +29 meV when stretched. Those make no single slope. The squeezed side alone gives a dE/d ln V of 0.63 eV and the stretched side 1.46, and neither counts as a result."]}, "run_times": {"this_property": ["r²SCAN relaxation in a fixed cell, 9 runs (10 atoms, 280 k-points): from 16 s (3 steps) to 37 s (6 steps) on 16 vCPUs, summing to 3.9 min.", "r²SCAN single point with band energies (10 atoms, 75 k-points, bands at 91 k-points): 7 s on 16 vCPUs (AMD EPYC).", "r²SCAN single point with band energies, 2 runs (10 atoms, 60 k-points, bands at 91 k-points): 13 s each on 4 vCPUs (AMD EPYC).", "Together these used 67 vCPU-minutes."]}}